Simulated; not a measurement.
{"title": "Surface group's replacement, on amorphous InGaZnO₄ with 6.9 OH per nm²: H₂O₂ replaces a surface OH with OOH, releasing H₂O", "sort": "surface group's replacement", "process": "Steps of this sort occur in a surface's treatment before or during atomic layer deposition. These molecules and this surface are one of many combinations that were calculated for comparison, and need not be a working process.", "equation": "OH* + H₂O₂ → OOH* + H₂O", "notation": "A star marks what is bound to the surface.", "surface": "amorphous InGaZnO₄ with 6.9 OH per nm²", "molecules": ["H₂O₂, hydrogen peroxide", "H₂O, water"], "series": [{"series": "on several surfaces: H₂O₂ replaces a surface OH with OOH, releasing H₂O", "what_changes": "the surface", "here": "amorphous InGaZnO₄ with 6.9 OH per nm²"}, {"series": "on amorphous InGaZnO₄ with 6.9 OH per nm²: HY replaces a surface OH with Y, releasing H₂O", "what_changes": "the molecule HY", "here": "H₂O₂"}], "method": {"slab": "The slab was cut from a glass that the learned potential PET-MAD-S 1.6 quenched from the melt, and that r²SCAN+rVV10 relaxed to zero stress. Its lower part is held, and carries three split water molecules. That potential placed the water, and annealed the slab, and r²SCAN+rVV10 then chose among several forms. This is one patch of 1.2 nm² of one glass, whose sites differ from each other and from other patches'. For this record DFT relaxed all but the 49 held atoms of the slab's 105 (Ga₁₂In₁₂Zn₁₂H₁₄O₅₅), in a periodic cell of 10.83 by 10.76 Å at 88° (1.16 nm²) that is 25 Å high. Any DFT that went into making the slab beforehand, as for its lattice constants, was done in our DFT code, another plane-wave PAW code.", "dft": "Plane-wave PAW DFT in VASP 6.6.1, with a cutoff of 500 eV, the Γ point alone, Gaussian smearing of 0.01 eV and a dipole correction. Each gas is one molecule in a box, at the same cutoff. The PAW datasets are VASP's Ga_d, H_GW, In_d, O_GW_new and Zn_GW, whose projectors are applied in real space on slabs. Structures were converged on r²SCAN+rVV10's own forces, to 0.03 eV/Å unless a doubt says otherwise, by our optimiser, in which a learned potential only chooses the next point. Each energy is then a single point from a fresh start, with its total moment held at a whole number. Where a closed shell on a slab had orbitals that polarise easily, or a narrow gap, a start with opposed moments was tried too, and a triplet if that won, if the gap was narrow or, in r²SCAN+rVV10, if one atom had filled and empty levels close together. A molecule with a small gap was tried at other total moments. Other methods began from r²SCAN+rVV10's moments, and on a slab kept an open shell's total. The lowest state is given, and that search can miss a lower one. The values in HSE06-D3(BJ), rev-vdW-DF2 and RPBE are such single points on r²SCAN+rVV10's structures, and not those methods' own minima or saddles. RPBE has no dispersion term, so can put a state that dispersion binds, as it does a large adsorbed molecule, far too high. Short launches in RPBE start each run, seed its spins, and print the charges of r²SCAN+rVV10's orbitals, which they then hold still. Their energies and forces, of which VASP can warn, aren't used.", "search": "Paths were searched with the potential PET-MAD (PET-MAD-S 1.6, learned from r²SCAN without spin), with D3(BJ) added. From 6 choices of reacting atoms it relaxed 204 poses with the bonds half made, tried to climb from 32 of them to saddles, and drove the bonds from 20 other starts, and found 34 paths, repeats included. The choices were of these sorts: in place of an OH bonded to one Ga, with the molecule's hydrogen going straight to the OH; in place of an OH bonded to one Ga, with the molecule's proton passed on by an OH bonded to one Ga; at a Ga atom bonded to four O, beside an OH bonded to one Ga, with the molecule's hydrogen going straight to the OH; at a Zn atom bonded to four O, beside an OH bonded to one Ga, with the molecule's hydrogen going straight to the OH. A second learned potential made 167 further searches for saddles and relaxed 200 poses of the adsorbed gas. 9 of the lowest paths were then tried in DFT. The record gives one that runs downhill from the gas if there is one, and otherwise the lowest, preferring those without side reactions. Each saddle has a negative curvature in DFT, and was followed down on both sides. A lower path, or another reaction altogether, may exist. Any barrier between the gas and the path's start wasn't searched for in DFT.", "zero_point_terms": "They are harmonic, from the vibrations of 13 atoms at and around the reacting bonds, with all the others held. Each is for r²SCAN+rVV10's own states, and needn't suit a method whose value is between others. DFT's are from central differences of 0.03 Å, which soften the turning of an X–H, so that a free H₂'s or HF's reads up to about 200i cm⁻¹. "}, "known_errors": ["This sort of step hasn't been checked against measurements. Where 17 of our saddles' energies from the gas were set against experiments, mostly for small molecules on silicon and metals, r²SCAN+rVV10 was off by 0.38 eV on average (70% of their mean size), and too low in 16. On the same structures the error was 0.30 eV (55%) in rev-vdW-DF2, 0.28 eV (51%) in RPBE. These checks, and any counts of repeated searches, are from calculations in our DFT code, another code. On our DFT code's structures for 81 cases, VASP's barriers and energies differed from that code's by a mean 0.016 eV in r²SCAN+rVV10 (1.4% of their mean size), by 0.009 eV or less in HSE06-D3(BJ) and RPBE (under 1%), and by 0.031 eV in rev-vdW-DF2 (3%). In the 38 quickest of 64 cases that were repeated whole, r²SCAN+rVV10's values differed by a median 0.013 eV (1%). But three of those searches ended with another path or site, and had values up to fourfold, or 1.5 eV, apart.", "In 97 random steps of this kind, searched with one potential, a second search with twice the tries found a path more than 0.1 eV lower, or one with no barrier, in 16, where barriers averaged 0.9 eV. Three slower ones hadn't ended, and neither search can find a mechanism that wasn't among its routes.", "In our DFT code, a finer k-mesh moved barriers and reaction energies by under 0.01 eV on average (under 1%), and by 0.17 eV at most.", "Energies are electronic ones, extrapolated to no smearing, with no zero-point, thermal or entropy terms and no spin–orbit coupling. They hold for this slab and coverage, and the slab's size wasn't varied for this case."], "doubts": ["Some of these results are doubtful; see the notes after them."], "reacting_bonds": {"site_and_mechanism": "in place of an OH bonded to one Ga, with the molecule's proton passed on by an OH bonded to one Ga", "bonds_to_form": ["Ga81–O106", "H108–O97", "H98–O66"], "bonds_to_break": ["O106–H108", "O97–H98"], "bonds_free_to_break_or_stay": ["Ga81–O66"]}, "outcome": "One saddle was found on the path. The path's largest rise is from the adsorbed complex to the products apart.", "values": [{"quantity": "barrier", "definition": "The energy of the saddle less that of the adsorbed complex. The path itself starts 0.48 eV above the latter, and no barrier between those two was calculated.", "eV": {"r²SCAN+rVV10": 0.66, "HSE06-D3(BJ)": 0.75, "rev-vdW-DF2": 0.58, "RPBE": 0.47}, "agreement": "The slab's 3 methods with dispersion span 0.17 eV, or 26% of r²SCAN+rVV10's value.", "zero_point_term_to_add_eV": {"r²SCAN+rVV10": -0.04}}, {"quantity": "saddle's energy from the gas", "definition": "The energy of the saddle less that of the reactants apart. It's negative where the saddle lies below the gas's level.", "eV": {"r²SCAN+rVV10": -0.71, "HSE06-D3(BJ)": -0.35, "rev-vdW-DF2": -0.53, "RPBE": 0.4}, "agreement": "The slab's 3 methods with dispersion agree on the sign, and span 0.36 eV, or 51% of r²SCAN+rVV10's value. RPBE, without dispersion, has the opposite sign to r²SCAN+rVV10.", "zero_point_term_to_add_eV": {"r²SCAN+rVV10": 0.05}}, {"quantity": "reverse barrier", "definition": "The energy of the saddle less that of the path's end.", "eV": {"r²SCAN+rVV10": 0.3, "HSE06-D3(BJ)": 0.35, "rev-vdW-DF2": 0.27, "RPBE": 0.36}, "agreement": "The slab's 3 methods with dispersion span 0.08 eV, or 27% of r²SCAN+rVV10's value.", "zero_point_term_to_add_eV": {"r²SCAN+rVV10": -0.05}}, {"quantity": "largest rise", "definition": "Each method's own largest rise from one state to a later one, between the reactants and the products, among the states that it calculated. In r²SCAN+rVV10 it's from the adsorbed complex to the products apart.", "eV": {"r²SCAN+rVV10": 1.38, "HSE06-D3(BJ)": 1.13, "rev-vdW-DF2": 1.09, "RPBE": 0.47}, "agreement": "The slab's 3 methods with dispersion span 0.29 eV, or 21% of r²SCAN+rVV10's value.", "zero_point_term_to_add_eV": {"r²SCAN+rVV10": -0.13}}, {"quantity": "adsorption energy", "definition": "The energy of the adsorbed complex less that of the reactants apart. It's negative where the gas binds, before it reacts. Places near the reacting sites were searched, and DFT also began from the lowest pose of a separate search over the whole face.", "eV": {"r²SCAN+rVV10": -1.37, "HSE06-D3(BJ)": -1.1, "rev-vdW-DF2": -1.11, "RPBE": -0.07}, "agreement": "The slab's 3 methods with dispersion agree on the sign, and span 0.27 eV, or 20% of r²SCAN+rVV10's value. RPBE, without dispersion, has the same sign as r²SCAN+rVV10.", "zero_point_term_to_add_eV": {"r²SCAN+rVV10": 0.08}}, {"quantity": "reaction energy", "definition": "The energy of the products apart less that of the reactants apart. It's negative where the step releases energy. The surface after was relaxed from this path's end, and may not be in its lowest form.", "eV": {"r²SCAN+rVV10": 0.01, "HSE06-D3(BJ)": 0.03, "rev-vdW-DF2": -0.02, "RPBE": -0.04}, "agreement": "The slab's 3 methods with dispersion lie on both sides of zero, and span 0.05 eV.", "zero_point_term_to_add_eV": {"r²SCAN+rVV10": -0.05}}, {"quantity": "reaction energy to the lowest product found", "definition": "The same equation's energy, to the lowest product of a separate search over sites and conformers, which a learned potential proposed and DFT relaxed. No path to that product was calculated. This case's series take this value. Its route or site, before it relaxed: in place of an OH bonded to one Ga, with the molecule's hydrogen going straight to the OH. In it Ga81 is bonded to O67, O106, O79 and O69; O106 is bonded to O107 and Ga81.", "eV": {"r²SCAN+rVV10": -0.25, "HSE06-D3(BJ)": -0.1, "rev-vdW-DF2": -0.24, "RPBE": -0.03}, "agreement": "The slab's 3 methods with dispersion agree on the sign, and span 0.15 eV, or 60% of r²SCAN+rVV10's value."}, {"quantity": "reaction energy before anything leaves", "definition": "The energy of the path's end less that of the reactants apart.", "eV": {"r²SCAN+rVV10": -1.01, "HSE06-D3(BJ)": -0.7, "rev-vdW-DF2": -0.8, "RPBE": 0.04}, "agreement": "The slab's 3 methods with dispersion agree on the sign, and span 0.31 eV, or 31% of r²SCAN+rVV10's value. RPBE, without dispersion, has the opposite sign to r²SCAN+rVV10.", "zero_point_term_to_add_eV": {"r²SCAN+rVV10": 0.1}}, {"quantity": "desorption energy of what leaves", "definition": "The energy of the products apart less that of the path's end. It includes the surface's relaxation afterwards, and no barrier to it was searched for.", "eV": {"r²SCAN+rVV10": 1.02, "HSE06-D3(BJ)": 0.74, "rev-vdW-DF2": 0.78, "RPBE": -0.08}, "agreement": "The slab's 3 methods with dispersion agree on the sign, and span 0.28 eV, or 27% of r²SCAN+rVV10's value. RPBE, without dispersion, has the opposite sign to r²SCAN+rVV10.", "zero_point_term_to_add_eV": {"r²SCAN+rVV10": -0.15}}], "rate_constants": {"about": "log₁₀ of rates in s⁻¹ over one saddle at one site, by harmonic transition-state theory. Each takes its method's energies, and r²SCAN+rVV10's quantum vibrations of the atoms that the zero-point terms cover, with those under 50 cm⁻¹ raised to that. The spread is that of the methods with dispersion. It isn't the whole error, since tunnelling, other paths, anharmonic motion and the other atoms' entropy are left out. None is given where a barrier is too low for the theory, or from a molecule that the method binds by under 3kT. They haven't been checked against measurements, and aren't rates of growth or etching.", "tables": [{"of": "From the gas over the saddle. It's for a free site and an ideal gas at 1 Torr, and holds while adsorbed molecules mostly desorb again. None is given where they would mostly fill the site. The products lie above this saddle, so the whole step can be far slower.", "rates": [{"celsius": 200, "log10_per_second": {"r²SCAN+rVV10": null, "HSE06-D3(BJ)": 3.0, "rev-vdW-DF2": 4.9, "RPBE": -5.0}}, {"celsius": 300, "log10_per_second": {"r²SCAN+rVV10": null, "HSE06-D3(BJ)": 2.4, "rev-vdW-DF2": 3.9, "RPBE": -4.3}}, {"celsius": 400, "log10_per_second": {"r²SCAN+rVV10": 4.5, "HSE06-D3(BJ)": 1.9, "rev-vdW-DF2": 3.2, "RPBE": -3.8}, "spread_in_decades": 2.6}]}, {"of": "From the adsorbed complex over the saddle. The molecule can desorb instead, so this doesn't rank gases by how readily they react. The products lie above this saddle, so the whole step can be far slower.", "rates": [{"celsius": 100, "log10_per_second": {"r²SCAN+rVV10": 3.4, "HSE06-D3(BJ)": 2.2, "rev-vdW-DF2": 4.5, "RPBE": null}, "spread_in_decades": 2.3}, {"celsius": 200, "log10_per_second": {"r²SCAN+rVV10": 5.2, "HSE06-D3(BJ)": 4.2, "rev-vdW-DF2": 6.0, "RPBE": null}, "spread_in_decades": 1.8}, {"celsius": 300, "log10_per_second": {"r²SCAN+rVV10": 6.3, "HSE06-D3(BJ)": 5.5, "rev-vdW-DF2": 7.0, "RPBE": null}, "spread_in_decades": 1.5}, {"celsius": 400, "log10_per_second": {"r²SCAN+rVV10": 7.1, "HSE06-D3(BJ)": 6.4, "rev-vdW-DF2": 7.7, "RPBE": null}, "spread_in_decades": 1.3}]}, {"of": "Backwards from the path's end over the saddle. The molecule can desorb instead, so this doesn't rank gases by how readily they react.", "rates": [{"celsius": 100, "log10_per_second": {"r²SCAN+rVV10": 8.5, "HSE06-D3(BJ)": 7.9, "rev-vdW-DF2": 8.9, "RPBE": null}, "spread_in_decades": 1.0}, {"celsius": 200, "log10_per_second": {"r²SCAN+rVV10": 9.1, "HSE06-D3(BJ)": 8.6, "rev-vdW-DF2": 9.4, "RPBE": null}, "spread_in_decades": 0.8}, {"celsius": 300, "log10_per_second": {"r²SCAN+rVV10": 9.5, "HSE06-D3(BJ)": 9.1, "rev-vdW-DF2": 9.8, "RPBE": null}, "spread_in_decades": 0.7}, {"celsius": 400, "log10_per_second": {"r²SCAN+rVV10": 9.8, "HSE06-D3(BJ)": 9.5, "rev-vdW-DF2": 10.0, "RPBE": null}, "spread_in_decades": 0.5}]}]}, "notes": ["HSE06-D3(BJ)'s exact exchange is on VASP's coarser grid (PRECFOCK = Fast). "], "states": {"about": "All of these are r²SCAN+rVV10's, unless a key names another method. An atom's number is its place in the cell, and a bonded neighbour is any atom within about 1.3 times the sum of the covalent radii, which at a saddle can be a mere contact. Energies count from the surface before the step, with any arriving gas far away. An imaginary wavenumber is from DFT's curvature along a direction that the optimiser's model gave, so its size is roughly a lower limit. Stiff vibrations are the harmonic ones above 1300 cm⁻¹, of the atoms around the reacting bonds alone. A slab's gap and edges are those of the whole thin slab at its k-points, surface states and underside included, so they aren't the material's own. Where a molecule has no bound empty level, its LUMO is a state of its box. The dipole is the whole cell's, and is positive where its positive end is on top. Bader's charges are from VASP's smooth valence density, in basins that critic2 found, and in tests lay up to 0.23 e from those of our DFT code (about 6% of Si's, and 10% of H's). ", "in_order": [{"state": "the surface before the step", "is": "a minimum", "lengths_Å": {"H98–O66": 3.91, "O97–H98": 0.96, "Ga81–O66": 1.79}, "stiff_vibrations_per_cm": [3695, 3820], "bonded_neighbours_Å": {"O66": "H102 0.97, Ga81 1.79", "Ga81": "O66 1.79, O79 1.86, O67 1.87, O69 1.91", "O97": "H98 0.96, Ga83 1.82", "H98": "O97 0.96"}, "bader_charges_e": {"O66": -1.26, "Ga81": 1.87, "O97": -1.3, "H98": 0.64}, "gap_eV": {"r²SCAN+rVV10": 1.87, "HSE06-D3(BJ)": 3.0}, "band_edges_from_the_vacuum_eV": {"r²SCAN+rVV10": {"highest_filled": -5.88, "lowest_empty": -4.02}, "HSE06-D3(BJ)": {"highest_filled": -6.71, "lowest_empty": -3.71}}, "dipole_e_Å": -0.36}, {"state": "the arriving gas", "is": "a molecule of H₂O₂", "lengths_Å": {"O106–H108": 0.97}, "stiff_vibrations_per_cm": [1327, 1430, 3727, 3729], "bonded_neighbours_Å": {"O106": "H108 0.97, O107 1.45", "H108": "O106 0.97"}, "bader_charges_e": {"O106": -0.61, "H108": 0.61}, "homo_lumo_gap_eV": {"r²SCAN+rVV10": 5.93, "HSE06-D3(BJ)": 7.35}}, {"state": "the adsorbed complex", "is": "a minimum off the path, the lowest that was found with the gas whole, which may lie at another site", "energy_eV": -1.37, "lengths_Å": {"O106–H108": 1.02, "O106–Ga65": 2.32, "H108–O66": 1.52}, "stiff_vibrations_per_cm": [1490, 1590, 2670, 3082, 3528, 3822], "bonded_neighbours_Å": {"Ga65": "O53 1.87, O54 1.89, O76 1.90, O77 1.93, O106 2.32", "O66": "H102 0.98, Ga81 1.81", "O106": "H108 1.02, O107 1.46, Ga65 2.32", "H108": "O106 1.02"}, "bader_charges_e": {"Ga65": 1.94, "O66": -1.27, "O106": -0.73, "H108": 0.67, "sum over the atoms from the gas": -0.08}, "gap_eV": {"r²SCAN+rVV10": 1.87, "HSE06-D3(BJ)": 3.0}, "dipole_e_Å": -0.31, "other_bonds_since_the_reactants": "Ga65–O106 formed"}, {"state": "the path's start", "is": "a minimum", "energy_eV": -0.88, "lengths_Å": {"Ga81–O106": 2.1, "H108–O97": 1.62, "H98–O66": 2.17, "O106–H108": 1.02, "O97–H98": 0.98, "Ga81–O66": 1.86}}, {"state": "the saddle", "is": "a saddle", "energy_eV": -0.71, "lengths_Å": {"Ga81–O106": 1.92, "H108–O97": 1.02, "H98–O66": 1.45, "O106–H108": 1.61, "O97–H98": 1.09, "Ga81–O66": 1.94}, "angles_deg": {"H108–O106–Ga81": 97, "O66–Ga81–O106": 86, "O106–H108–O97": 147, "H98–O97–H108": 93, "O97–H98–O66": 158, "Ga81–O66–H98": 96}, "stiff_vibrations_per_cm": [1461, 1643, 1941, 2790, 3383, 3694], "bonded_neighbours_Å": {"O66": "H102 0.97, Ga81 1.94", "Ga81": "O79 1.88, O67 1.92, O106 1.92, O66 1.94, O69 2.03", "O97": "H108 1.02, H98 1.09, Ga83 1.92", "H98": "O97 1.09", "O106": "O107 1.46, Ga81 1.92", "H108": "O97 1.02"}, "bader_charges_e": {"O66": -1.3, "Ga81": 1.92, "O97": -1.3, "H98": 0.65, "O106": -0.66, "H108": 0.67}, "gap_eV": {"r²SCAN+rVV10": 1.28, "HSE06-D3(BJ)": 2.54}, "dipole_e_Å": -0.7}, {"state": "the path's end", "is": "a minimum", "energy_eV": -1.01, "lengths_Å": {"Ga81–O106": 1.87, "H108–O97": 0.97, "H98–O66": 0.99, "O106–H108": 2.1, "O97–H98": 1.98, "Ga81–O66": 2.13}, "stiff_vibrations_per_cm": [1406, 1613, 3338, 3470, 3561, 3640], "bonded_neighbours_Å": {"O66": "H102 0.98, H98 0.99, Ga81 2.13", "Ga81": "O106 1.87, O79 1.87, O67 1.88, O69 1.98, O66 2.13", "O97": "H108 0.97, Ga83 1.83", "H98": "O66 0.99", "O106": "O107 1.47, Ga81 1.87", "H108": "O97 0.97"}, "bader_charges_e": {"O66": -1.34, "Ga81": 1.91, "O97": -1.3, "H98": 0.68, "O106": -0.63, "H108": 0.66}, "gap_eV": {"r²SCAN+rVV10": 1.46, "HSE06-D3(BJ)": 2.74}, "dipole_e_Å": -0.68}, {"state": "the surface after the step", "is": "a minimum", "lengths_Å": {"Ga81–O106": 1.84, "H108–O97": 0.97, "O106–H108": 3.03}, "stiff_vibrations_per_cm": [1313, 3711, 3753], "bonded_neighbours_Å": {"Ga81": "O67 1.84, O106 1.84, O79 1.85, O69 1.89", "O97": "H108 0.97, Ga83 1.81", "O106": "O107 1.48, Ga81 1.84", "H108": "O97 0.97"}, "bader_charges_e": {"Ga81": 1.88, "O97": -1.27, "O106": -0.61, "H108": 0.62}, "gap_eV": {"r²SCAN+rVV10": 1.83, "HSE06-D3(BJ)": 2.96}, "band_edges_from_the_vacuum_eV": {"r²SCAN+rVV10": {"highest_filled": -5.55, "lowest_empty": -3.72}, "HSE06-D3(BJ)": {"highest_filled": -6.38, "lowest_empty": -3.42}}, "dipole_e_Å": -0.17}, {"state": "the leaving gas", "is": "a molecule of H₂O", "lengths_Å": {"H98–O66": 0.96}, "stiff_vibrations_per_cm": [1636, 3784, 3887], "bonded_neighbours_Å": {"O66": "H102 0.96, H98 0.96", "H98": "O66 0.96"}, "bader_charges_e": {"O66": -1.24, "H98": 0.61}, "homo_lumo_gap_eV": {"r²SCAN+rVV10": 7.2, "HSE06-D3(BJ)": 7.95}}]}, "structures": {"about": "Positions in Å of the reacting groups and the atoms that hold them, with the vacuum along +z. The slab is periodic in its plane, so two bonded atoms may be printed a cell apart. The minima and saddles are r²SCAN+rVV10's.", "the path's start": "O66 6.49 5.92 16.35; O67 8.42 7.88 15.26; O69 10.20 6.66 16.96; O79 9.13 4.88 15.59; Ga81 8.29 6.36 16.38; Ga83 7.06 9.14 15.55; O97 6.22 8.75 17.15; H98 5.79 7.90 16.94; H102 6.27 5.77 15.42; O106 7.82 7.07 18.30; O107 8.95 7.68 18.99; H108 7.23 7.87 18.04; H109 9.68 7.28 18.42", "the saddle": "O66 6.44 6.05 16.26; O67 8.45 7.88 15.30; O69 10.30 6.67 16.96; O79 9.09 4.88 15.70; Ga81 8.34 6.40 16.52; Ga83 7.09 9.11 15.50; O97 6.07 8.41 16.98; H98 6.00 7.39 16.60; H102 6.31 5.85 15.32; O106 7.82 7.08 18.24; O107 8.91 7.77 18.93; H108 6.73 8.14 17.72; H109 9.69 7.32 18.53", "the path's end": "O66 6.39 5.89 16.05; O67 8.40 7.89 15.39; O69 10.32 6.68 16.96; O79 9.09 4.88 15.69; Ga81 8.41 6.40 16.54; Ga83 7.00 9.11 15.59; O97 5.87 8.59 16.93; H98 5.94 6.74 16.27; H102 6.40 5.80 15.07; O106 7.72 6.76 18.23; O107 8.63 7.74 18.85; H108 6.35 8.27 17.71; H109 9.49 7.31 18.69"}, "notes_on_the_results": {"doubts": ["The path's start lies 0.48 eV above the adsorbed complex. No path up to it was converged, so a higher saddle may lie there. Or a much easier way may start from that complex."]}, "run_times": ["search for the step's paths with the learned potential PET-MAD and D3(BJ) (109 atoms): 4,512 s on 16 vCPUs (AMD EPYC).", "first guesses at the step's saddles with the learned potential PET-MAD and D3(BJ) (109 atoms): 402 s on 16 vCPUs (AMD EPYC).", "searches for saddles and their ends with a learned potential, and not DFT, 3 runs (109 atoms): 33 to 231 s each on one shared H100.", "turning groups about their bonds, with no energies: 3 s on 4 vCPUs (AMD EPYC).", "relaxations with a learned potential, and not DFT, 2 runs (106 to 109 atoms): 22 to 51 s each on one shared H100.", "checks of the proposed structures with the learned potential PET-MAD and D3(BJ), 2 runs (109 atoms): 35 to 247 s each on 8 vCPUs (AMD EPYC).", "r²SCAN+rVV10 relaxation in VASP, with the learned potential PET-MAD choosing the steps, 12 runs (105 to 109 atoms): 736 to 6,259 s each on 32 vCPUs (AMD EPYC, Intel Xeon).", "r²SCAN+rVV10 single point in VASP, after a rough start in RPBE, 14 runs (105 to 109 atoms): 556 to 1,221 s each on 32 vCPUs (AMD EPYC, Intel Xeon).", "r²SCAN+rVV10 relaxation of a molecule in VASP, with the learned potential PET-MAD choosing the steps, 2 runs (3 to 4 atoms): 63 to 191 s each on 8 vCPUs (Intel Xeon).", "r²SCAN+rVV10 single point of a molecule in VASP, after a rough start in RPBE, 2 runs (3 to 4 atoms): 95 to 128 s each on 8 vCPUs (AMD EPYC).", "r²SCAN+rVV10 search for saddles and their ends in VASP, with the learned potential PET-MAD choosing the steps (109 atoms): 52,449 s on 32 vCPUs (AMD EPYC).", "search for the lowest product with the learned potential PET-MAD and D3(BJ) (109 atoms): 555 s on 16 vCPUs (AMD EPYC).", "rev-vdW-DF2 single point in VASP, after a rough start in RPBE, 6 runs (105 to 109 atoms): 612 to 781 s each on 16 vCPUs (AMD EPYC, Intel Xeon).", "RPBE single point in VASP, after a rough start in RPBE, 6 runs (105 to 109 atoms): 312 to 495 s each on 16 vCPUs (AMD EPYC, Intel Xeon).", "HSE06-D3(BJ) single point in VASP, after a rough start in RPBE, 6 runs (105 to 109 atoms): 1,005 to 2,505 s each on 32 vCPUs (AMD EPYC, Intel Xeon).", "rev-vdW-DF2 single point of a molecule in VASP, after a rough start in RPBE, 2 runs (3 to 4 atoms): 26 to 38 s each on 8 vCPUs (Intel Xeon).", "RPBE single point of a molecule in VASP, after a rough start in RPBE, 2 runs (3 to 4 atoms): 16 to 21 s each on 8 vCPUs (Intel Xeon).", "HSE06-D3(BJ) single point of a molecule in VASP, after a rough start in RPBE, 2 runs (3 to 4 atoms): 27 s each on 8 vCPUs (Intel Xeon).", "r²SCAN+rVV10 force constants by finite differences in VASP, 5 runs (105 to 109 atoms): 8,778 to 18,176 s each on 32 vCPUs (AMD EPYC, Intel Xeon).", "r²SCAN+rVV10 force constants by finite differences in VASP, 2 runs (3 to 4 atoms): 392 to 717 s each on 8 vCPUs (AMD EPYC, Intel Xeon)."]}